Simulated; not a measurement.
{"formula": "Ag3ZnF8", "space_group": "Cm", "property": "Bader charges", "method": {"name": "r²SCAN, with Bader's analysis of the density", "program": "our DFT code", "known_error": "In our tests on over 100 crystals, our DFT code's and VASP's mean charges of an element differed by 0.01 e in the median, and by about 0.3 e at most, in perchlorates, where our DFT code's match a calculation with all the electrons."}, "notes": ["Sites are numbered by element in the order of the structure's list, and are given only where an element's atoms differ by 0.05 e or more.", "A Bader charge is not an oxidation state: in a salt it's usually smaller, and in an alloy it also counts how the atoms share the space.", "Our own script averages the atoms' charges, and gives any maximum of the density on a bond between two like atoms of a non-metal or metalloid to those atoms.", "The remaining notes are on the crystal's structure and ground state.", "r²SCAN can choose the wrong magnetic order, or give one to a crystal that really has none."], "caution": "The crystal's structure or ground state is in some doubt; see the notes after the results.", "structure": {"cell": {"a": 14.073, "b": 4.165, "c": 7.075, "beta": 108.55}, "sites": [["Ag", "2a", 0, 0, 0], ["Ag", "2a", 0.1055, 0, 0.6001], ["Ag", "2a", 0.3161, 0, 0.0484], ["Zn", "2a", 0.4061, 0, 0.6266], ["F", "2a", 0.0684, 0, 0.3017], ["F", "2a", 0.141, 0, 0.8987], ["F", "2a", 0.2915, 0, 0.7294], ["F", "2a", 0.3327, 0, 0.3495], ["F", "2a", 0.4874, 0, 0.9628], ["F", "2a", 0.5428, 0, 0.5944], ["F", "2a", 0.8284, 0, 0.0483], ["F", "2a", 0.9277, 0, 0.6814]], "relaxed_in": "r²SCAN", "starting_structure": "a calculated one from the Alexandria database"}, "values": {"mean_charges_e": {"Ag": 1.28, "Zn": 1.53, "F": -0.67}, "charges_of_unlike_sites_e": {"F1": -0.61, "F2": -0.65, "F3": -0.7, "F4": -0.69, "F5": -0.67, "F6": -0.7, "F7": -0.64, "F8": -0.72}, "mean_basin_volumes_Å3": {"Ag": 16.1, "Zn": 9.1, "F": 15.1}}, "ground_state": {"method": "r²SCAN", "program": "our DFT code", "energy_above_hull_meV_per_atom": 94, "magnetic_order": "antiferromagnetic"}, "notes_on_the_results": {"notes": ["The basins leave out 9% of the cell, where the density is under 0.001 electrons per bohr³.", "The remaining notes are on the crystal's structure and ground state.", "Without a U, the gap in r²SCAN of a compound with moments on an open d shell can be several times too narrow."]}, "run_times": {"this_property": ["Our DFT code, r²SCAN single point with Bader charges (24 atoms, 100 k-points, spin-polarised): 75 s on 16 vCPUs (AMD EPYC)."]}}